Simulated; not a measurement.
{"material": "amorphous As₂₀In₁₈Se₆₂", "family": "infrared chalcogenide glasses", "design": {"base": "Se", "second": "As", "second_percent": 20, "third": "In", "third_percent": 18, "fourth": null, "fourth_percent": 0}, "nominal_atomic_percent": {"As": 20.0, "In": 18.0, "Se": 62.0}, "method": "One cell of this glass, which learned potentials quenched from the melt and DFT then relaxed. One cell's values scatter about the glass's. The melts were cooled under a load, which was chosen to bring six trial glasses near their measured densities. So fast a quench leaves more disorder than a real glass has, and the composition may really crystallise or unmix. VASP then calculated the cells in r²SCAN+rVV10 at one k-point, without spin. A cell counts as relaxed if no force is over 0.15 eV/Å. A learned potential proposes how the ions follow a strain or a field, and directions in which it slides are pinned. That can leave one cell's modulus a fifth too high. The moduli are Voigt's averages, an upper bound. Neighbours are counted within 0.4 Å of the sum of their covalent radii but not across four-membered rings, and their means are over the atoms. The mean bond length averages each kind of bond's median. The formation energy is from the elements' crystals and molecules, whose runs had their own cutoff and k-meshes, with no correction. The electrons' responses are plain r²SCAN's. The spectrum is of independent electrons on a finer mesh, with the empty bands raised by HSE06's shift. Tauc's line is fitted where α is 100,000 to 400,000 per cm. The index is at 1550 nm, from that spectrum alone. The index leaves out the defects' absorption, below the Tauc gap or under 0.25 eV in r²SCAN. A nearly gapless cell's index can be a fifth from the others'.", "check_against_measurements": {"summary": "Against measurements on chalcogenide films and glasses, this method's mean error, and its root-mean-square error in a change, were: density 3% low and 4% (32 cases, and 1 with no value); Young's modulus 14% low and 20% (32 cases); index 7% high and 11% (18 cases); dielectric constant κ 4% high and 24% (8 cases, and 2 with no value); Tauc gap 22% low and 29% (27 cases). Over amorphous materials of all sorts, they were 1% high and 2% for 50 bond lengths, and 1% high and 13% for 53 coordination numbers. Between like materials the Tauc gap did no better than predicting no change. There were too few cases to judge dielectric constant κ. No formation energy or thermal conductivity was compared.", "properties": {"density": {"bar": "met", "least_change_taken_as_resolved": "10%"}, "Young's modulus": {"bar": "missed, with an error in a change of 20%, against a bar of 13% and 44% for predicting no change", "least_change_taken_as_resolved": "22%"}, "refractive index": {"bar": "missed, with an error in a change of 11%, against a bar of 3.5% and 22% for predicting no change", "least_change_taken_as_resolved": "13%"}, "mean bond length": {"bar": "missed, with an error in a change of 2.7% among films, against a bar of 2% and 22% for predicting no change", "least_change_taken_as_resolved": "4%"}, "mean coordination number": {"bar": "missed, with an error in a change of 13% (15% among films), against a bar of 10% and 69% for predicting no change", "least_change_taken_as_resolved": "17%"}}, "failed": {"Tauc gap, between like materials": "an error in a change of 29%, against a bar of 9% and 24% for predicting no change"}}, "atoms_in_the_cell": {"As": 20, "In": 18, "Se": 62}, "density_g_per_cm3": 4.761, "youngs_modulus_gpa": 19.074, "mean_coordination": 3.04, "mean_bond_length_angstrom": 2.578, "formation_energy_ev_per_atom": -0.268, "bulk_modulus_gpa": 14.694, "shear_modulus_gpa": 7.43, "failures": [], "structure_from_the_learned_potential": {"cubic_cell_side_angstrom": 14.095, "positions_angstrom": {"As": [[11.887, 3.547, 13.435], [9.661, 5.517, 14.023], [10.95, 4.146, 6.68], [10.082, 0.893, 7.615], [11.296, 11.505, 3.486], [6.856, 6.444, 3.124], [13.64, 12.594, 0.025], [12.985, 3.81, 3.851], [4.257, 11.019, 11.608], [2.79, 0.866, 10.32], [4.424, 13.972, 2.671], [6.693, 6.487, 11.291], [1.404, 6.4, 3.34], [10.315, 8.425, 8.253], [4.748, 10.539, 6.913], [6.743, 4.427, 7.537], [2.428, 7.633, 11.778], [8.307, 13.427, 2.965], [9.563, 0.837, 13.66], [13.586, 8.245, 8.319]], "In": [[10.88, 0.893, 4.333], [5.47, 8.735, 0.03], [3.095, 13.47, 6.126], [2.657, 2.787, 3.489], [6.417, 12.297, 0.017], [4.195, 4.064, 9.857], [0.796, 3.663, 11.345], [7.098, 10.123, 3.272], [0.81, 5.247, 7.188], [9.19, 13.153, 10.649], [0.162, 9.715, 1.842], [8.56, 11.631, 6.626], [13.588, 6.699, 13.213], [13.168, 0.332, 11.267], [8.886, 3.867, 3.317], [3.901, 5.434, 5.651], [7.502, 8.03, 6.477], [0.745, 12.456, 3.979]], "Se": [[14.043, 10.576, 7.941], [10.96, 12.603, 5.646], [12.661, 6.697, 1.5], [10.499, 10.821, 8.529], [6.617, 0.566, 1.739], [6.633, 4.152, 10.88], [5.205, 6.33, 13.162], [12.571, 4.988, 8.199], [2.229, 3.394, 6.142], [9.197, 10.567, 10.486], [13.776, 1.996, 13.243], [1.858, 10.678, 9.295], [7.797, 4.373, 0.937], [6.518, 10.248, 12.173], [4.225, 13.043, 12.812], [8.534, 1.867, 4.905], [4.66, 12.646, 8.008], [6.844, 10.013, 8.125], [12.529, 2.362, 5.899], [11.002, 13.246, 12.787], [3.052, 11.331, 4.648], [3.348, 9.13, 8.404], [12.442, 10.486, 0.247], [1.795, 7.242, 5.667], [8.983, 6.282, 4.191], [4.973, 6.025, 8.039], [1.517, 12.066, 1.427], [9.774, 3.07, 8.512], [4.988, 10.689, 1.763], [2.256, 8.307, 2.249], [7.603, 0.254, 12.351], [8.469, 6.071, 7.853], [10.401, 7.464, 1.196], [3.176, 2.605, 11.978], [11.387, 13.824, 9.316], [10.082, 2.632, 12.143], [12.454, 4.964, 11.556], [0.588, 1.684, 9.458], [7.65, 8.139, 1.522], [3.422, 1.472, 1.262], [12.285, 13.534, 2.64], [4.249, 1.732, 8.654], [8.663, 11.644, 1.328], [11.221, 3.035, 2.433], [0.266, 2.428, 2.582], [6.182, 4.236, 5.185], [3.496, 5.263, 2.898], [0.613, 0.003, 5.934], [2.98, 9.6, 13.229], [1.95, 5.841, 13.356], [0.193, 8.62, 11.671], [0.522, 12.387, 11.903], [8.881, 6.904, 12.225], [5.615, 8.036, 4.663], [1.878, 5.435, 9.646], [13.288, 10.291, 4.245], [11.908, 8.119, 10.032], [9.128, 9.517, 4.985], [4.474, 1.205, 4.701], [8.018, 13.897, 8.207], [6.818, 12.493, 4.656], [11.94, 8.289, 6.536]]}}, "structure_relaxed_by_dft": {"cubic_cell_side_angstrom": 14.343, "positions_angstrom": {"As": [[12.104, 3.577, 13.7], [9.9, 5.681, 14.307], [11.269, 4.194, 6.785], [10.261, 0.91, 7.676], [11.393, 11.743, 3.533], [7.011, 6.6, 3.064], [14.001, 12.737, 0.001], [13.287, 3.789, 3.964], [4.304, 11.281, 11.916], [2.825, 0.974, 10.653], [4.518, 14.289, 2.597], [6.762, 6.623, 11.628], [1.408, 6.546, 3.572], [10.528, 8.594, 8.191], [4.689, 10.948, 7.392], [6.845, 4.577, 7.734], [2.436, 7.9, 11.959], [8.469, 13.691, 2.915], [9.826, 0.707, 13.832], [13.779, 8.177, 8.831]], "In": [[11.023, 0.989, 4.301], [5.507, 8.921, 0.046], [3.28, 13.611, 5.989], [2.731, 2.853, 3.617], [6.55, 12.469, 0.031], [4.234, 4.219, 10.149], [0.686, 3.672, 11.44], [7.304, 10.28, 3.256], [0.856, 5.146, 7.385], [9.366, 13.342, 10.726], [14.234, 9.568, 1.89], [8.764, 11.933, 6.588], [13.853, 6.859, 13.383], [13.387, 0.289, 11.523], [9.085, 3.973, 3.354], [3.954, 5.381, 5.874], [7.755, 8.085, 6.328], [0.303, 12.969, 3.588]], "Se": [[0.023, 10.445, 8.22], [11.158, 12.961, 5.639], [12.936, 6.996, 1.477], [10.607, 11.033, 8.529], [6.739, 0.548, 1.684], [6.679, 4.295, 11.166], [5.248, 6.492, 13.495], [12.861, 4.834, 8.425], [2.321, 3.294, 6.315], [9.168, 10.775, 10.406], [13.985, 2.025, 13.466], [1.873, 10.785, 9.628], [8.021, 4.54, 0.986], [6.571, 10.455, 12.43], [4.351, 13.287, 13.141], [8.664, 1.917, 4.861], [4.546, 13.13, 8.26], [6.894, 10.271, 7.934], [12.721, 2.313, 5.966], [11.29, 13.372, 12.915], [3.845, 11.106, 5.209], [3.511, 9.352, 8.806], [12.733, 10.676, 0.141], [1.827, 7.209, 5.945], [9.121, 6.424, 4.222], [5.01, 6.112, 8.231], [1.57, 12.126, 1.476], [9.847, 3.139, 8.437], [5.118, 10.866, 1.81], [2.179, 8.581, 2.619], [7.854, 0.152, 12.532], [8.534, 6.295, 8.027], [10.556, 7.68, 1.226], [3.09, 2.806, 12.249], [11.514, 14.223, 9.504], [10.312, 2.607, 12.418], [12.667, 5.043, 11.83], [0.563, 1.633, 9.682], [7.834, 8.29, 1.462], [3.511, 1.623, 1.321], [12.307, 13.813, 2.48], [4.33, 1.811, 9.027], [8.822, 11.847, 1.332], [11.48, 3.163, 2.505], [0.334, 2.398, 2.71], [6.313, 4.387, 5.362], [3.499, 5.393, 3.113], [0.773, 14.093, 5.818], [2.99, 9.811, 13.467], [2.011, 6.168, 13.591], [0.15, 8.745, 11.72], [0.657, 12.658, 12.15], [8.969, 7.015, 12.515], [5.811, 8.233, 4.595], [1.855, 5.497, 9.853], [13.417, 10.603, 4.24], [11.796, 8.209, 10.191], [9.37, 9.763, 5.008], [4.64, 1.17, 4.708], [8.193, 14.162, 8.231], [7.006, 12.713, 4.592], [12.377, 8.334, 6.755]]}}, "run_times": ["melt and quench on a learned NEP in LAMMPS, and an anneal on PET-MAD-S 1.6, 6 runs (100 atoms): 1,077 to 1,555 s each on 4 vCPUs (AMD EPYC).", "r²SCAN+rVV10 relaxation in VASP, 6 runs (100 atoms): 592 to 1,639 s each on 16 vCPUs (AMD EPYC).", "r²SCAN response to a field in VASP, 2 runs (100 atoms): 1,575 to 2,497 s each on 16 vCPUs (AMD EPYC).", "r²SCAN+rVV10 force constants in VASP, 2 runs (100 atoms): 463 to 480 s each on 16 vCPUs (AMD EPYC, Intel Xeon).", "r²SCAN+rVV10 elastic constants in VASP, 6 runs (100 atoms): 690 to 1,234 s each on 16 vCPUs (AMD EPYC, Intel Xeon).", "HSE06 levels in VASP, 4 runs (100 atoms): 154 to 3,959 s each on 16 vCPUs (AMD EPYC, Intel Xeon).", "r²SCAN optical spectrum in VASP, 4 runs (100 atoms): 326 to 678 s each on 16 vCPUs (AMD EPYC).", "r²SCAN response to a field in VASP, with no result, 2 runs: 118 to 119 s each on 16 vCPUs (AMD EPYC)."]}